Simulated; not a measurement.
{"fragment": "SiF3", "formula": "SiF3", "face": "Ti₅Si₃(0001)", "about": "Part of a network of reactions for the thermal atomic layer deposition of Ti5Si3 on itself. The slab was cut from the crystal at rev-vdW-DF2's lattice (a = 7.444, c = 5.105 Å), and is 7.7 Å thick, with its lowest 53% of atoms held and Si and Ti outermost. In rev-vdW-DF2 it had the lowest surface energy of 13 endings of 3 low-index faces that aren't polar, each in its smallest cell, at chemical potentials midway between those of the film's equilibria with its two neighbouring solids. It's a magnet in rev-vdW-DF2, with up to 0.3 μB on an atom, and the learned potentials that proposed its structures take no spin. In rev-vdW-DF2's tests of this slab with Cl, CO and an adatom, a finer k-mesh than the energies' moved an energy of adsorption by up to 0.005 eV (0.2%), and more held layers by 0.08 eV (3.8%), where the percentages are of those energies' mean size. The moments lie in the slab's held underside, and the calculated crystal has none. They vary by a few μB a cell with the method and the k-mesh, at little cost in energy. r²SCAN+rVV10 would make the clean slab a stronger magnet, and 10 meV an atom lower than without spin, but that state isn't used.", "method": "Plane-wave PAW DFT. rev-vdW-DF2 made the structures and vibrations, from starts that learned potentials proposed, and r²SCAN+rVV10, optB88-vdW and RPBE are single points on those structures. optB88-vdW is close kin to rev-vdW-DF2, so their agreement shows little, and RPBE has no dispersion, so it binds large fragments too weakly. A star marks what is adsorbed. Each fragment is alone in its cell on a clean face, where a film that grows is crowded and rough. Energies are electronic, with no zero-point energy unless they say so. The slab is Ti54Si36, with its lowest 48 atoms held, in a cell of 1.44 nm² by 25 Å, with a dipole correction. Its k-mesh is 2×2 shifted for structures and 3×3 shifted for energies, which are extrapolated from a Gaussian smearing of 0.2 eV. Each energy had a search for lower electronic states. rev-vdW-DF2's also tested for a magnet, and the other methods have spin only where it found one. Free molecules and solids were relaxed in rev-vdW-DF2 too, in cells and meshes of their own, and each method has one cutoff for them and the slab. Atoms count as bonded within 1.22 times the sum of their covalent radii plus 0.1 Å, and hollows of different stacking aren't told apart. Wavenumbers are with the slab held still, so by the reduced mass the stretch of a bond to one of its atoms is too low, by up to about half where that atom is much the lighter.", "search": "The learned potential PET-MAD relaxed 112 starts, which were made by docking it at random sites. It then tried 64 changes to the lowest. Another learned potential relaxed 144 more starts. DFT relaxed 3 of the proposed structures.", "known_errors": ["Against 9 binding energies of H, O and small molecules on Ru, Rh and Ir, derived from measurements, the mean absolute error was 0.33 eV (29% of the mean size) in rev-vdW-DF2, 0.49 (43%) in r²SCAN+rVV10, 0.33 (29%) in optB88-vdW and 0.29 (25%) in RPBE. In rev-vdW-DF2, all of them were too strong. RPBE's error is mostly that of NH₃ and two alkanes, which it binds too weakly or not at all. In rev-vdW-DF2, 7 differences between them of over 0.2 eV (0.61 on average) were 25% off, and 100% had the right sign. So rev-vdW-DF2 missed our pass mark (0.2 eV and 25%, with differences under 50% off and 85% right in sign). Trends between faces are barely tested. No measured case had a halogen, a precursor or a large ligand, or was on Mo or a compound.", "A random 75 early fragments were searched again, about three times as hard and from another seed. In rev-vdW-DF2 that found a state over 0.1 eV lower (3% of a mean formation energy) in 6 of them, by at most 0.8 eV. The larger ones among them had had about 50 to 65 starts on PET-MAD, where later ones have 112."], "first_starts_that_became_something_else_on_PET-MAD": {"SiF2* + F*": 12}, "formation_energy_eV": {"reaction": "3 HF(g) + SiH4(g) → SiF3* + 3.5 H2(g)", "rev-vdW-DF2": -5.49, "r²SCAN+rVV10": -5.85, "optB88-vdW": -5.64, "RPBE": -4.41, "range": "1.44 eV, 27% of their mean size (0.36 eV without RPBE)", "signs": "agree"}, "in_rev-vdW-DF2": {"bonded": "Si to 3 Ti; F to 1 Ti (×2)", "bonds_to_the_slab_Å": {"Si2–Ti(s)": [2.64, 2.69, 2.69], "F3–Ti(s)": [2.28], "F4–Ti(s)": [2.27]}, "own_bonds_Å": {"F1–Si2": 1.6, "Si2–F3": 1.68, "Si2–F4": 1.68}, "bader_charge_e": -0.84, "bader_charges_e": {"F1": -0.85, "Si2": 1.73, "F3": -0.86, "F4": -0.86}, "work_function_eV": {"clean": 4.54, "with_it": 4.86}, "d_band_centre_of_the_bonded_atoms_when_clean_eV": 0.95, "moment_of_the_cell_μB": {"clean": 2.07, "with_it": 1.36}, "largest_move_of_a_slab_atom_Å": 0.15, "wavenumbers_cm-1": "79 88 104 131 167 201 247 293 402 647 687 847", "poses_and_their_eV_above_it_on_the_structures_mesh": [["Si to 3 Ti; F to 1 Ti (×2)", 0.0], ["F to 1 Ti (×2); Si to 3 Ti", 0.0], ["F to 1 Ti (×2); Si to 3 Si and 3 Ti", 0.79]], "structure_Å": "F1 0.00 0.00 3.02; Si2 0.89 -0.51 1.78; F3 2.40 0.11 2.17; F4 1.10 -2.13 2.16; Ti(s) 0.94 -2.45 -0.08; Ti(s) -0.56 0.33 -0.26; Ti(s) 2.59 0.41 -0.08"}, "doubts": ["Some of these results are doubtful; see the notes after them."], "notes_on_the_results": {"doubts": ["It has no spin in r²SCAN+rVV10, which would make the slab a stronger magnet. Its energy includes rev-vdW-DF2's change with spin less the clean slab's, of -0.02 eV.", "It had the program's warning on its electronic state: unconfirmed state."]}, "run_times": ["a search for a fragment's poses with the learned potential PET-MAD (94 atoms): 746 s on 16 vCPUs (AMD EPYC).", "relaxations with a learned potential, and not DFT (94 atoms): 18 s on one shared H100.", "rev-vdW-DF2 relaxation of a slab, 4 runs (90 to 94 atoms): 360 to 1,137 s each on 16 vCPUs (AMD EPYC, Intel Xeon).", "rev-vdW-DF2 single point on a slab, with a search for lower electronic states, 5 runs (90 to 94 atoms): 38 to 9,352 s each on 16 vCPUs (AMD EPYC, Intel Xeon).", "r²SCAN+rVV10 single point on a slab, with a search for lower electronic states, 2 runs (90 to 94 atoms): 334 to 463 s each on 16 vCPUs (AMD EPYC, Intel Xeon).", "optB88-vdW single point on a slab, with a search for lower electronic states, 2 runs (90 to 94 atoms): 889 to 1,937 s each on 16 vCPUs (AMD EPYC, Intel Xeon).", "RPBE single point on a slab, with a search for lower electronic states, 2 runs (90 to 94 atoms): 1,175 to 1,280 s each on 16 vCPUs (AMD EPYC).", "rev-vdW-DF2 force constants of an adsorbate by finite differences in the DFT code (94 atoms): 1,831 s on 16 vCPUs (Intel Xeon)."]}